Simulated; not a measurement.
{"formula": "Ba2Mn2S5", "space_group": "P4/mmm", "property": "orbital make-up of the electronic states", "method": {"name": "r²SCAN, with Löwdin's projections of the states", "program": "our DFT code", "known_error": "In our tests on 61 crystals, our DFT code and VASP agreed within 0.05 eV on a centre and 1 point on a share nine times in ten, but another choice of orbitals often changes a share by 10 to 60% of itself, and typically moves a centre by 0.1 eV, or by 0.3 for an early metal's d and 0.7 for a metal's p."}, "notes": ["Our DFT code projects the states on free atoms' orbitals, made orthogonal by Löwdin's method, and our own script averages over energy, so counts and shares are approximate.", "A shell's centre is the mean energy of the middle 80% of its filled states, over all its element's atoms, and its marks are the means around their 10% and 90% points. Its count includes its share of the bonds, so a formally empty shell has one too.", "Energies are from the Fermi level, and states are counted down to −12 eV, or −17 for Ba 5p and S 3p. A shell may have gaps between its marks, so its centre is a mean and needn't be a level. Weight in a distant band can pull a mark far out, and the centre too.", "Densities of states are of both spins, and are converged to about 5%, except beside narrow peaks and in dips. Those at the Fermi level are averaged over about 0.1 eV, so beside a steep edge they take in its tail.", "The rest of the states lies in shells that aren't named, such as most elements' outer s, or in no orbital, as between the atoms. Most metals' empty p shells aren't projected on, so their neighbours' counts and shares take in part of that weight.", "The empty d shell of Ba is projected on for the shares, and not for the counts.", "The d shell of Ba is wide enough to take in part of the neighbours' states, so its weight at the Fermi level can be too high.", "These states are calculated without spin–orbit coupling, which would split Ba 5p.", "The remaining notes are on the crystal's structure and ground state.", "Without a U, r²SCAN can turn an insulating sulfide or selenide with moments into a metal, as r²SCAN did GaV₄S₈ in our tests, though most such metals had no gap in HSE06 either.", "r²SCAN can give a metal moments that are too large, or that the real one lacks, and can choose the wrong order."], "caution": "The crystal's structure or ground state is in some doubt; see the notes after the results.", "values": {"filled_shells": {"Ba 5p": {"electrons_per_atom": 6.0, "centre_eV": -12.49, "lower_mark_eV": -13.3, "upper_mark_eV": -11.5}, "Mn 3d": {"electrons_per_atom": 5.3, "centre_eV": -3.35, "lower_mark_eV": -4.7, "upper_mark_eV": -1.4}, "S 3p": {"electrons_per_atom": 5.1, "centre_eV": -2.51, "lower_mark_eV": -4.7, "upper_mark_eV": -0.7}}, "states_at_the_fermi_level_per_eV_per_atom": 0.31, "mean_states_per_eV_per_atom_in_ranges_from_the_fermi_level": {"−1.5 to 0 eV": 0.7, "−0.3 to 0 eV": 0.34, "0 to 0.3 eV": 0.23, "0 to 1.5 eV": 0.22}, "shares_at_the_fermi_level_percent": {"S 3p": 75, "Mn 3d": 17, "Ba 5d": 4, "the rest": 4}, "states_at_the_fermi_level_per_eV_per_atom_of_its_element": {"Ba 5d": 0.056, "Mn 3d": 0.24, "S 3p": 0.42}}, "structure": {"cell": {"a": 4.759, "c": 9.57}, "sites": [["Ba", "1a", 0, 0, 0], ["Ba", "1b", 0, 0, 0.5], ["Mn", "2h", 0.5, 0.5, 0.2416], ["S", "1c", 0.5, 0.5, 0], ["S", "4i", 0, 0.5, 0.2769]], "relaxed_in": "r²SCAN", "starting_structure": "a calculated one from the Alexandria database"}, "ground_state": {"method": "r²SCAN", "program": "our DFT code", "energy_above_hull_meV_per_atom": 93, "magnetic_order": "antiferromagnetic", "kind_of_order_is_decided_in_this_method": false}, "notes_on_the_results": {"notes": ["Within 1.5 eV of the Fermi level the density of states, per eV and atom and averaged over about 0.1 eV, is highest (1.16) at the lower end of that range. Within 1.5 eV of the Fermi level it is lowest (0.054) at +1.05 eV.", "The remaining notes are on the crystal's structure and ground state.", "The magnetic order is undecided, since the lowest states are too close to rank with confidence."]}, "run_times": {"this_property": ["Our DFT code, r²SCAN single point with density of states, 2 runs (18 atoms, 192 k-points, 784-point k-mesh for the density of states, spin-polarised): 46 to 53 s each on 16 vCPUs (AMD EPYC).", "Of these, the runs added for the analysis of the shells (methods run: r²SCAN) used 14 vCPU-minutes.", "Of these, the runs added for the analysis of the Fermi level (methods run: r²SCAN) used 12 vCPU-minutes.", "A calculation may also rest on runs that weren't added for it."]}}